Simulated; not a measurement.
{"formula": "Ba2PdPt4Ga3", "space_group": "P-4m2", "property": "Bader charges", "method": {"name": "r²SCAN, with Bader's analysis of the density", "program": "our DFT code", "known_error": "In our tests on over 100 crystals, our DFT code's and VASP's mean charges of an element differed by 0.01 e in the median, and by about 0.3 e at most, in perchlorates, where our DFT code's match a calculation with all the electrons."}, "notes": ["Sites are numbered by element in the order of the structure's list, and are given only where an element's atoms differ by 0.05 e or more.", "A Bader charge is not an oxidation state: in a salt it's usually smaller, and in an alloy it also counts how the atoms share the space.", "Our own script averages the atoms' charges, and gives any maximum of the density on a bond between two like atoms of a non-metal or metalloid to those atoms.", "Electrons between the atoms, as in an electride, count as an atom's unless the density has a maximum there.", "The values leave out spin–orbit coupling."], "values": {"mean_charges_e": {"Ba": 1.31, "Pd": -0.25, "Pt": -0.99, "Ga": 0.52}, "charges_of_unlike_sites_e": {"Pt1": -0.92, "Pt2": -0.9, "Pt3": -1.06, "Ga1": 0.45, "Ga2": 0.56}, "mean_basin_volumes_Å3": {"Ba": 23.5, "Pd": 19.4, "Pt": 24.6, "Ga": 14.7}}, "structure": {"cell": {"a": 4.442, "c": 10.582}, "sites": [["Ba", "2g", 0, 0.5, 0.2466], ["Pd", "1a", 0, 0, 0], ["Pt", "1c", 0.5, 0.5, 0.5], ["Pt", "1d", 0, 0, 0.5], ["Pt", "2g", 0, 0.5, 0.8557], ["Ga", "1b", 0.5, 0.5, 0], ["Ga", "2g", 0, 0.5, 0.6171]], "relaxed_in": "r²SCAN", "starting_structure": "a calculated one from the Alexandria database"}, "ground_state": {"method": "r²SCAN", "program": "our DFT code", "energy_above_hull_meV_per_atom": 95, "magnetic_order": "none"}, "run_times": {"this_property": ["Our DFT code, r²SCAN single point with Bader charges (10 atoms, 432 k-points): 70 s on 4 vCPUs (Intel Xeon)."]}}